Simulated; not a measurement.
{"formula": "AlSiCN", "space_group": "P3m1", "property": "surface energy and band edges", "of": {"face": "(0 1 -1 1)", "terminations": ["C, with Si at 1.05 Å beneath it as cut", "N, with Al at 0.48 Å beneath it as cut"]}, "method": {"name": "r²SCAN on a slab", "program": "dft"}, "notes": ["The cut breaks 5.7 Al–C (2.00 Å), 5.7 Al–N (1.90 Å) and 5.7 Si–C (1.87 Å) bonds per nm², for the two new faces together.", "The slab's two sides differ, so its energy and stress are their means, and any pair of numbers is in the order of the terminations.", "The slab is bare and stoichiometric. A learned potential (PET-OMat) chose its cut.", "The remaining notes are on the crystal's structure and ground state.", "The gap in r²SCAN is typically 20 to 30% too narrow, by our tests."], "caution": "Some of these results are doubtful; see the notes after them.", "structure": {"cell": {"a": 3.091, "c": 5.022}, "sites": [["Al", "1a", 0, 0, 0], ["Si", "1b", "1/3", "2/3", 0.4894], ["C", "1a", 0, 0, 0.6011], ["N", "1b", "1/3", "2/3", 0.1293]], "relaxed_in": "r²SCAN", "starting_structure": "a calculated one from the Materials Project", "slab": {"atoms": 80, "thickness_A": 23.6, "surface_cell": {"a": 3.09, "b": 11.38, "gamma": 90.0}}}, "values": {"mean_surface_energy_J_per_m2": null, "ionisation_energy_eV": null, "electron_affinity_eV": null}, "ground_state": {"method": "r²SCAN", "program": "dft", "energy_above_hull_meV_per_atom": 38, "magnetic_order": "none"}, "notes_on_the_results": {"notes": ["As cut, the slab has an electric field inside, from a polar cut or from charge that passes between its sides, and it wasn't relaxed. Another termination of this face needn't have one. Such a field tilts a slab's levels, and makes its energy depend on its thickness. So its figures are unreliable, and none is given as a value."], "on_the_method": {"known_error": "None applies, since it gives no value."}}, "run_times": {"this_property": ["The learned potential PET-OMat, first guess at the structure, which DFT may not use (4 atoms): 9 s on 4 vCPUs (Intel Xeon).", "The learned potential PET-OMat, screening and relaxations of candidate slabs, 5 runs (at most 128 atoms): from 24 s (1 face) to 3.6 min (12 faces) on 16 vCPUs, summing to 7.2 min.", "r²SCAN single point, 10 runs: from 4 s (4 atoms, 252 k-points) to 42 s (32 atoms, 28 k-points, cell with vacuum) on 4 vCPUs, summing to 3.2 min.", "r²SCAN single point, 15 runs: from 15 s (44 atoms, 16 k-points, cell with vacuum) to 78 s (80 atoms, 90 k-points, cell with vacuum) on 16 vCPUs, summing to 9.2 min.", "r²SCAN single point, 4 runs: from 4 s (4 atoms, 256 k-points) to 49 s (4 atoms, 4,950 k-points) on 4 vCPUs, summing to 2.0 min.", "r²SCAN relaxation in a fixed cell, 4 runs (cell with vacuum): from 10 s (44 atoms, 12 k-points, 4 steps) to 43 s (28 atoms, 84 k-points, 3 steps) on 16 vCPUs, summing to 1.8 min.", "HSE06 single point with band energies (4 atoms, 144 k-points, bands at 3 k-points): 6 s on 16 vCPUs (Intel Xeon).", "r²SCAN single point with band energies, 2 runs (4 atoms, bands at 1 k-point): 3 s (196 k-points) and 5 s (144 k-points) on 4 vCPUs.", "r²SCAN single point with band energies (44 atoms, 16 k-points, bands at 38 k-points, cell with vacuum): 18 s on 16 vCPUs (AMD EPYC).", "HSE06 single point, 2 runs (28 atoms, cell with vacuum): 11 s (9 k-points) and 29 s (28 k-points) on 16 vCPUs (AMD EPYC).", "r²SCAN relaxation in a fixed cell (28 atoms, 12 k-points, cell with vacuum, 5 steps): 26 s on 4 vCPUs (Intel Xeon Platinum 8488C).", "Together these used 5.5 vCPU-hours.", "These runs were for 7 cuts of its faces together."]}}